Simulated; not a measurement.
{"formula": "PbPu(AsO4)2", "space_group": "C2/m", "property": "magnetic ground state among collinear orders", "method": {"name": "r²SCAN", "program": "dft", "known_error": "On compounds of Ce, Yb and the actinides in our tests, it told rightly whether a magnet has a net moment or is an antiferromagnet in 29 of 41, and gave moments to 30 of 43 that have no magnetic order."}, "notes": ["The moments are spins alone, and a site's is that within a sphere whose radius is about 0.4 of its atom's shortest bond.", "The values with spin–orbit coupling rest on a further run, with no atom moved and the spins started along c. All the others leave it out. A small change in an actinide's spin doesn't show that the coupling matters little.", "A partly filled 5f shell has several states in r²SCAN, and a calculation can end in one that is up to 0.1 eV per atom above the lowest, with another gap and another ranking of the magnetic orders.", "The moments on plutonium are the spins alone, without the orbital moment, which opposes the spin and is usually as large or larger. The real moments on plutonium, and their order, may be quite different, or they may vanish.", "r²SCAN puts the filled 5f levels of plutonium too high and the empty ones too low, so the real gap may be much wider than r²SCAN's, as it was by 1.5 to 2 eV in our tests of three dioxides.", "With spin–orbit coupling a gap in r²SCAN is usually too narrow, so it needn't be nearer the real one than the gap without."], "caution": "Some of these results are doubtful; see the notes after them.", "values": {"magnetic_order": "ferromagnetic", "kind_of_order_is_decided_in_this_method": false, "net_moment_μB_per_formula_unit": 4.0, "magnetisation_T": 0.24, "site_moments_μB": {"Pu": 3.53}, "with_spin_orbit": {"sizes_of_spin_moments_μB": {"Pu": 3.34}, "net_spin_moment_μB_per_formula_unit": 3.84}, "without_it_on_the_same_k_points": {"sizes_of_spin_moments_μB": {"Pu": 3.53}, "net_spin_moment_μB_per_formula_unit": 4.0}, "list_of_orders": [{"order": "spins opposed in half of the Pu–Pu pairs at 5.16 Å and all at 7.79 Å", "energy_meV_per_magnetic_atom": -0.1}, {"order": "spins opposed in none of the Pu–Pu pairs at 5.16 Å and all at 7.79 Å", "energy_meV_per_magnetic_atom": 0.0}, {"order": "spins opposed in half of the Pu–Pu pairs at 5.16 Å and none at 7.79 Å", "energy_meV_per_magnetic_atom": 0.0}, {"order": "parallel spins", "energy_meV_per_magnetic_atom": 0}, {"order": "spins opposed in all of the Pu–Pu pairs at 5.16 Å and all at 7.79 Å", "energy_meV_per_magnetic_atom": 0.2}]}, "structure": {"cell": {"a": 8.516, "b": 5.814, "c": 7.789, "beta": 91.39}, "sites": [["Pb", "2a", 0, 0, 0], ["Pu", "2c", 0, 0, 0.5], ["As", "4i", 0.37, 0, 0.7397], ["O", "4i", 0.2495, 0, 0.5625], ["O", "4i", 0.2876, 0, 0.9295], ["O", "8j", 0.0186, 0.2581, 0.2827]], "relaxed_in": "r²SCAN", "starting_structure": "a calculated one from the Alexandria database"}, "ground_state": {"method": "r²SCAN", "program": "dft", "energy_above_hull_meV_per_atom": 46}, "notes_on_the_results": {"notes": ["By their coarse meshes of k-points, the list's energies can be several meV off.", "The lowest orders that were compared lie within 1 meV per magnetic atom of each other, so in this method the crystal would order only below about 10 K, if at all, unless other pairs of spins couple more strongly.", "The magnetic order is undecided, since the lowest states are too close to rank with confidence. One of them has opposed spins and no net moment, and the values are for another.", "No state is clearly lower than this one, of those found from six collinear starts. The list's distances and energies, per Pu, are from rougher runs with fewer k-points, on the structure relaxed from parallel spins. With the full k-points, and relaxed only where that promised a gain, the best other state lies 0.1 meV per Pu lower. That is so slight that parallel spins are shown by convention. The gap depends on the order: in r²SCAN and on the same k-points, another state, with opposed spins and no net moment, has a gap that is 0.18 eV wider. The list leaves out further states, from +0.2 up."]}}